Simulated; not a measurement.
{"formula": "RaAl2Sn2", "space_group": "I4/mmm", "property": "band gap", "method": {"name": "HSE06, without phonons or spin–orbit coupling", "program": "dft", "known_error": "In our tests HSE06 closed several narrow gaps, of up to 0.3 eV, and an optical one of 0.75 eV. A zero can also be false where the real crystal has a lower symmetry."}, "notes": ["The remaining notes are on the crystal's structure and ground state.", "Nearly all the compounds of Ra from which the hull is built are copies of like elements' compounds, so a missing competing phase is likelier than usual."], "caution": "The crystal's structure or ground state is in some doubt; see the notes after the results.", "values": {"band_gap_eV": 0.0, "band_gap_with_spin_orbit_eV": null}, "structure": {"cell": {"a": 4.418, "c": 15.201}, "sites": [["Ra", "2a", 0, 0, 0], ["Al", "4d", 0, 0.5, 0.25], ["Sn", "4e", 0, 0, 0.3627]], "relaxed_in": "r²SCAN", "starting_structure": "a guess, made by putting other elements into another crystal's structure, with its cell estimated from like compounds, by learned potentials and a fit to DFT's volumes"}, "ground_state": {"method": "r²SCAN", "program": "dft", "energy_above_hull_meV_per_atom": 65, "band_gap_eV": 0.0, "band_gap_with_spin_orbit_eV": 0.0, "magnetic_order": "none"}, "notes_on_the_results": {"notes": ["HSE06 with spin–orbit coupling wasn't run, since so plain a metal would have no gap with it either.", "The remaining notes are on the crystal's structure and ground state.", "Another structure of this formula, one built by analogy with a form of BaAl₂Ge₂, in space group Pnma, lies 43 meV per atom below the crystal."]}, "run_times": {"this_property": ["HSE06 single point with band energies (5 atoms, 147 k-points, bands at 8 k-points): 25 s on 16 vCPUs (Intel Xeon)."]}}